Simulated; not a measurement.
{"formula": "ScMgIr", "space_group": "I4mm", "property": "relaxed structure and formation energy", "method": {"name": "r²SCAN", "program": "our DFT code", "known_error": "On alloys and other crystals with few anions or none in our tests, it missed measured formation enthalpies by 0.05 eV per atom and volumes by 1.5% on average. Its competing phases and elements may have used any of our builds. Put on one zero, their energies agreed within 0.13 meV per atom in nine of ten, but about one magnetic run in fifty ended in another state."}, "notes": ["A learned potential took the relaxation's first steps, and DFT finished it. No distortion of lower symmetry was looked for, except any that an order of spins or orbitals brings, so the crystal may be unstable against one.", "The values with spin–orbit coupling rest on a further run, with no atom moved. All the others leave it out. In our tests on six compounds, our DFT code and VASP differed by 0.01 eV per atom on average in the coupling's effect on the formation energy.", "The hull is built from a list of measured and predicted phases of these elements, in the same method. Most of those were relaxed by a learned potential and then loosely by DFT, which in a few left the potential's cell as it was.", "In our tests the cohesive energies of 22 transition metals missed by 0.4 eV per atom on average, and a compound carries its elements' errors in proportion.", "The formation energy is relative to hcp Sc (ferromagnetic in r²SCAN, unlike the real metal; the moments lower that metal by about 40 meV per Sc atom), hcp Mg and fcc Ir.", "Our list of phases has no other structure of this formula, so none was compared."], "caution": "Some of these results are doubtful; see the notes after them.", "structure": {"cell": {"a": 3.202, "c": 10.788}, "sites": [["Sc", "2a", 0, 0, 0], ["Mg", "2a", 0, 0, 0.2796], ["Ir", "2a", 0, 0, 0.6348]], "relaxed_in": "r²SCAN", "before_relaxation": {"source": "a calculated one from the Alexandria database", "space_group": "I4mm", "cell": {"a": 3.233, "c": 10.719}, "sites": [["Sc", "2a", 0, 0, 0], ["Mg", "2a", 0, 0, 0.2821], ["Ir", "2a", 0, 0, 0.6346]]}}, "values": {"formation_energy_eV_per_atom": -0.632, "energy_above_hull_meV_per_atom": 116, "cohesive_energy_eV_per_atom": 4.92, "band_gap_eV": 0.0, "states_at_fermi_level_per_eV_per_atom": 0.07, "unenhanced_sommerfeld_coefficient_mJ_per_K2_per_mol_of_atoms": 0.16, "density_g_per_cm3": 7.85, "volume_Å3_per_atom": 18.43, "magnetic_order": "none", "formation_energy_with_spin_orbit_eV_per_atom": -0.615, "band_gap_with_spin_orbit_eV": 0.0, "states_at_fermi_level_with_spin_orbit_per_eV_per_atom": 0.08, "dimensions_of_bonding": 3, "is_polar": true, "nearest_neighbours_Å": {"Sc–Ir": 2.69, "Mg–Ir": 2.75}, "neighbours": {"Sc": "4 Ir at 2.69 Å, 5 Mg (1 at 3.02 and 4 at 3.28 Å) and 4 Sc at 3.20 Å", "Mg": "4 Ir at 2.75 Å, 5 Sc (1 at 3.02 and 4 at 3.28 Å) and 4 Mg at 3.20 Å", "Ir": "4 Sc at 2.69 Å and 4 Mg at 2.75 Å"}, "shortest_distances_of_other_pairs_Å": {"Ir–Ir": 3.2}, "lowest_mixture_of_other_formulas": [{"formula": "ScIr", "space_group": "Pm-3m", "share_of_atoms": 0.667, "formation_energy_eV_per_atom": -1.122, "structure_is_from": "the Materials Project"}, {"formula": "Mg", "share_of_atoms": 0.333}], "energy_above_that_mixture_meV_per_atom": 116}, "notes_on_the_results": {"notes": ["The states at the Fermi level are averaged over about 0.1 eV. Its bands overlap so little that this average may be what gives it most of them, so they and the Sommerfeld coefficient are only rough.", "No lower state came from starting with parallel spins.", "It has no gap, as the valence and conduction bands overlap, by at least 0.07 eV.", "With spin–orbit coupling it has no gap, as the valence and conduction bands overlap by at least 0.11 eV. Without it there is none, as they overlap by at least 0.07 eV. The two overlaps come from different k-points, so a change in them needn't all be the coupling's.", "Its bands, in r²SCAN, touch or overlap only slightly, and that functional can close a real gap."]}, "run_times": {"relaxation_and_ground_state": ["The learned potential PET-MAD, first guess at the structure, which DFT may not use (3 atoms): 9 s on 4 vCPUs (AMD EPYC).", "Our DFT code, r²SCAN single point, 4 runs (3 atoms): from 7 s (576 k-points, light settings) to 12 s (576 k-points, spin-polarised, light settings) on 4 vCPUs (Intel Xeon), summing to 38 s.", "Our DFT code, r²SCAN relaxation, 2 runs (3 atoms): 11 s (400 k-points, 7 steps) and 15 s (800 k-points, 5 steps) on 4 vCPUs (Intel Xeon).", "Our DFT code, r²SCAN relaxation (3 atoms, 3,969 k-points, 6 steps): 14 s on 16 vCPUs (Intel Xeon).", "Our DFT code, r²SCAN single point with band energies, 4 runs (3 atoms, 800 k-points): from 8 s (bands at 22 k-points) to 23 s (bands at 1,067 k-points) on 4 vCPUs (Intel Xeon), summing to 60 s.", "Our DFT code, r²SCAN single point with density of states (3 atoms, 3,087 k-points): 24 s on 4 vCPUs (Intel Xeon).", "Our DFT code, r²SCAN+SOC single point with density of states (3 atoms, 3,087 k-points): 15 s on 16 vCPUs (Intel Xeon).", "Our DFT code, r²SCAN+SOC single point with band energies (3 atoms, 3,087 k-points, bands at 11 k-points): 27 s on 16 vCPUs (Intel Xeon).", "Together these used 25 vCPU-minutes."]}}